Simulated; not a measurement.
{"subject": "SiGe with Sn on 1.56% of the Ge sites (3.7×10²⁰ cm⁻³)", "series": ["Dopants on 1.56% of the Ge sites of SiGe (3.7×10²⁰ cm⁻³)", "Sn on Ge in SiGe"], "host": {"name": "SiGe", "space_group": "F-43m", "conventional_vectors_ang": {"a": [5.547, 0.0, 0.0], "b": [0.0, 5.547, 0.0], "c": [0.0, 0.0, 5.547]}, "about": "Its lattice was relaxed beforehand in our DFT code, with r²SCAN. It's an ordered model of an alloy whose real crystals are usually disordered.", "conduction_edge_at": "0.83 of the way from Γ to X", "valence_edge_at": "Γ"}, "cell": {"about": "One neutral dopant in a periodic cell with the undoped lattice, so the dopants form an ordered array, all of them substitutional, with no pairs, clusters or compensating defects. It doesn't show whether so much can be dissolved, or how much of it would be active in a real sample. In particular, one neutral dopant can't form a negative DX centre by taking another's electron.", "formula": "Ge63Si64Sn", "nearest_dopants_apart_ang": 15.7, "vectors_ang": [[0.0, 11.094, 11.094], [11.094, 0.0, 11.094], [11.094, 11.094, 0.0]]}, "structure": {"method": "r²SCAN in VASP 6.6.1 (our patched build), on a k-mesh of 3×3×3, through Γ, with our own optimiser. PBEsol first relaxed 6 starts with no symmetry in a cell of 64 atoms: the dopant on its site, with its neighbours moved out or in, with a bond broken in either of two ways, and shaken. r²SCAN then relaxed the lowest few there, each with the symmetry that it nearly had, and the best once more with no symmetry and a bond stretched. The lowest, and up to three others that might be lower at this concentration, were then relaxed in this cell. A form with less symmetry is taken only if it's lower by about 0.03 eV. In r²SCAN, a dopant whose valence differs from the replaced atom's began with a moment, and unless one is given lost it, or was lower without it. A hybrid's own relaxation, which wasn't run, might trap a carrier that this leaves free.", "site": "Ge site, beside 4 Si", "point_group": "-43m", "keeps_the_site's_symmetry": true, "dopant's_move_ang": 0.0, "bonds_ang": ["Si 2.531", "Si 2.531", "Si 2.531", "Si 2.531"], "the_replaced_atom's_bonds_ang": ["Si 2.402", "Si 2.402", "Si 2.402", "Si 2.402"], "atoms_near_the_dopant_ang": ["Sn 0.000 0.000 0.000", "Si 1.462 -1.461 -1.461", "Si -1.461 1.461 -1.462", "Si -1.462 -1.462 1.461", "Si 1.462 1.461 1.461", "Ge 2.797 2.797 0.002", "Ge -2.797 -2.797 0.002", "Ge 2.797 0.002 2.797", "Ge -0.002 -2.797 2.797", "Ge -2.797 0.002 -2.797", "Ge -0.002 2.797 -2.797", "Ge 0.002 2.797 2.797", "Ge -2.797 -0.002 2.797", "Ge -2.797 2.797 -0.002", "Ge 0.002 -2.797 -2.797", "Ge 2.797 -0.002 -2.797", "Ge 2.797 -2.797 -0.002"]}, "lattice_strain": {"method": "r²SCAN in VASP 6.6.1 (our patched build): the doped cell's stress, less the undoped cell's and corrected for the plane waves' cutoff and the forces left on its atoms, over the host's stiffness. This is the strain that would free the cell, to first order, averaged over the dopant's orientations. It includes the free carriers' own effect. The bands below are at the undoped lattice, and the gap's further change is the undoped host's under this strain, in r²SCAN.", "known_error": "Against measured lattices, for 17 dopants in Si, Ge, diamond, GaAs, GaSb and two oxides, the median error in the strain over the dopants' density was 0.25 Å³, or 9%, with every sign right, which passed our check. In those oxides, Nb's in SrTiO₃ was 1% too large, and Sn's in In₂O₃ 37% too small. It has no layered host.", "mean_linear_strain_percent": 0.13, "linear_strain_over_the_dopants'_density_ang3": 3.54, "gap's_further_change_eV": 0.006}, "bands": {"method": "Each method is a self-consistent run in VASP 6.6.1 (our patched build) on the structure above, with a Gaussian smearing of 0.08 eV and no spin–orbit coupling. Our own script unfolds its orbitals by projecting them on the host's Bloch states. A doped cell's band edge is where most of the weight of the host's edge state has gone, so the dopant's own states may lie in the gap beyond it. Where the dopant splits degenerate states, an edge or valley is the mean of those that fold onto one k-point of the cell. Changes are from the same cell with no dopant, and an edge's own shift is against the mean potential at the cores of the host's atoms beyond the dopant's neighbours. A share on an atom is that of the weight within all the atoms' spheres. Carriers count as free where over half of their orbital (or 35%, if that gives a whole number of them) lies on the host's few states nearest the edge, or nearly all on its nearest dozen, and the edge itself holds some. Two filled orbitals that share one such state evenly count as one. The plane waves reach 330 eV, with the PAW files Ge_GW, Si_GW and Sn_d. The array folds host states near the conduction edge onto each other, and the dopant's self-consistent potential mixes them. The scattering potential is the root-mean-square matrix element between those that first become nearly level, about 0.04 eV from the edge and 0.57 Å⁻¹ apart, times the cell's volume. Where a second band is nearly level at the same wavevector, the mean includes the element with it too, which may be zero by symmetry. In the Born approximation the rate of scattering between them goes as its square. It isn't a mobility, and says nothing of scattering between other states. It's left out where the dopant mixes them strongly with further levels.", "known_error": "For 11 isovalent dopants in tetrahedral hosts and In₂O₃, HSE06's change of gap, with the lattice free, always had the measured sign, and a median error of 0.02 eV, or 18% (15 to 34% in the meta-GGAs). It missed our check on the differences between one host's dopants. In our tests on F in ZnO and Al in Si, a cutoff of 620 eV with finer grids moved the meta-GGAs' change of gap, Fermi level and mass by at most 1%. For Al in 54 atoms of Si, a finer k-mesh moved HSE06's by 3%, 1% and under 1%. The array's shape matters. For 147 dopants in two shapes of cell, scaled to one concentration, r²SCAN's change of gap differed by a median of 0.012 eV (28% of it), and for one in ten by over 0.04 eV, or more than its own size.", "HSE06, a screened hybrid": {"k_mesh": "2×2×2, through Γ", "spin": "It was run without spin.", "outcome": "It gives no free carriers.", "undoped_gap_eV": 1.092, "gap_change_eV": -0.012, "conduction_edge": {"shift_eV": 0.001, "weight_kept_percent": 100, "on_the_dopant_percent": 0.9}, "valence_edge": {"shift_eV": 0.013, "weight_kept_percent": 99, "on_the_dopant_percent": 1.7}, "gap_between_the_cell's_filled_and_empty_bands_at_the_k_points_run_eV": 1.08, "next_valleys": [{"band": "conduction", "at": "L", "from_the_edge_when_undoped_eV": 0.427, "change_eV": 0.002}], "conduction_band_at_the_level_that_one_electron_for_each_dopant_would_reach": {"slope_over_the_undoped_band's": 1.0, "at_each_pair_of_k_points": [1.0, 1.0], "with_only_the_seven_nearest_put_down_to_the_array": 1.0, "with_the_array's_own_slowing": 1.0, "weight_kept_percent": 99, "on_the_dopant_percent": 0.9, "mostly_in_its_shell": "s", "on_the_replaced_atom_when_undoped_percent": 0.8}, "scattering_potential_for_electrons_eV_ang3": 12.0}, "r²SCAN, a meta-GGA": {"k_mesh": "5×5×5, through Γ", "spin": "It was run without spin.", "outcome": "It gives no free carriers.", "undoped_gap_eV": 0.774, "gap_change_eV": -0.012, "conduction_edge": {"shift_eV": 0.001, "weight_kept_percent": 99, "on_the_dopant_percent": 0.8}, "valence_edge": {"shift_eV": 0.013, "weight_kept_percent": 99, "on_the_dopant_percent": 1.7}, "gap_between_the_cell's_filled_and_empty_bands_at_the_k_points_run_eV": 0.762, "next_valleys": [{"band": "conduction", "at": "L", "from_the_edge_when_undoped_eV": 0.421, "change_eV": -0.001}], "conduction_band_at_the_level_that_one_electron_for_each_dopant_would_reach": {"slope_over_the_undoped_band's": 1.0, "at_each_pair_of_k_points": [1.0, 1.0], "with_only_the_seven_nearest_put_down_to_the_array": 1.0, "with_the_array's_own_slowing": 1.0, "weight_kept_percent": 99, "on_the_dopant_percent": 0.8, "mostly_in_its_shell": "s", "on_the_replaced_atom_when_undoped_percent": 0.8}, "scattering_potential_for_electrons_eV_ang3": 12.0}, "TASK, a meta-GGA made for band gaps": {"k_mesh": "5×5×5, through Γ", "spin": "It was run without spin.", "outcome": "It gives no free carriers.", "undoped_gap_eV": 1.105, "gap_change_eV": -0.015, "conduction_edge": {"shift_eV": 0.0, "weight_kept_percent": 99, "on_the_dopant_percent": 0.8}, "valence_edge": {"shift_eV": 0.015, "weight_kept_percent": 99, "on_the_dopant_percent": 1.7}, "gap_between_the_cell's_filled_and_empty_bands_at_the_k_points_run_eV": 1.09, "next_valleys": [{"band": "conduction", "at": "L", "from_the_edge_when_undoped_eV": 0.541, "change_eV": 0.007}], "conduction_band_at_the_level_that_one_electron_for_each_dopant_would_reach": {"slope_over_the_undoped_band's": 1.0, "at_each_pair_of_k_points": [1.0, 1.0], "with_only_the_seven_nearest_put_down_to_the_array": 1.0, "with_the_array's_own_slowing": 1.0, "weight_kept_percent": 99, "on_the_dopant_percent": 0.8, "mostly_in_its_shell": "s", "on_the_replaced_atom_when_undoped_percent": 0.8}, "scattering_potential_for_electrons_eV_ang3": 14.0}, "LAK, a meta-GGA made for gaps and bonding": {"k_mesh": "5×5×5, through Γ", "spin": "It was run without spin.", "outcome": "It gives no free carriers.", "undoped_gap_eV": 1.111, "gap_change_eV": -0.013, "conduction_edge": {"shift_eV": 0.001, "weight_kept_percent": 99, "on_the_dopant_percent": 0.9}, "valence_edge": {"shift_eV": 0.014, "weight_kept_percent": 99, "on_the_dopant_percent": 1.8}, "gap_between_the_cell's_filled_and_empty_bands_at_the_k_points_run_eV": 1.098, "next_valleys": [{"band": "conduction", "at": "L", "from_the_edge_when_undoped_eV": 0.451, "change_eV": -0.002}], "conduction_band_at_the_level_that_one_electron_for_each_dopant_would_reach": {"slope_over_the_undoped_band's": 1.0, "at_each_pair_of_k_points": [1.0, 1.0], "with_only_the_seven_nearest_put_down_to_the_array": 1.0, "with_the_array's_own_slowing": 1.0, "weight_kept_percent": 99, "on_the_dopant_percent": 0.8, "mostly_in_its_shell": "s", "on_the_replaced_atom_when_undoped_percent": 0.8}, "scattering_potential_for_electrons_eV_ang3": 11.0}, "agreement": "The methods agree on the number of free carriers. At the undoped lattice the gap narrows in HSE06, r²SCAN, TASK and LAK."}, "run_times": ["PBEsol relaxation of a doped cell in VASP, 6 runs (64 atoms): 188 to 416 s each on 8 vCPUs (AMD EPYC).", "r²SCAN relaxation of a doped cell in VASP (64 atoms): 266 s on 16 vCPUs (AMD EPYC).", "r²SCAN relaxation of a doped cell in VASP, 2 runs (64 to 128 atoms): 691 to 915 s each on 32 vCPUs (AMD EPYC).", "r²SCAN stress of the doped cell in VASP (128 atoms): 2,333 s on 32 vCPUs (AMD EPYC).", "r²SCAN stress of the undoped cell in VASP (128 atoms): 1,662 s on 32 vCPUs (AMD EPYC).", "r²SCAN bands of the doped cell in VASP (128 atoms): 2,186 s on 32 vCPUs (AMD EPYC).", "r²SCAN bands of the undoped cell in VASP (128 atoms): 1,209 s on 32 vCPUs (AMD EPYC).", "TASK bands of the doped cell in VASP (128 atoms): 940 s on 32 vCPUs (AMD EPYC).", "TASK bands of the undoped cell in VASP (128 atoms): 1,168 s on 32 vCPUs (AMD EPYC).", "LAK bands of the doped cell in VASP (128 atoms): 1,104 s on 32 vCPUs (AMD EPYC).", "LAK bands of the undoped cell in VASP (128 atoms): 1,206 s on 32 vCPUs (AMD EPYC).", "HSE06 bands of the doped cell in VASP (128 atoms): 8,527 s on 32 vCPUs (AMD EPYC).", "HSE06 bands of the undoped cell in VASP (128 atoms): 9,021 s on 32 vCPUs (Intel Xeon)."]}